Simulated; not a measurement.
{"formula": "BaNb4O6", "space_group": "P4/mmm", "property": "dilute substitutional solute", "of": {"solute": "Si"}, "method": {"name": "r²SCAN supercell, relaxed in a fixed cell and corrected for its strain", "program": "dft", "known_error": "In pure non-magnetic metals, plain r²SCAN missed 22 measured heats of solution by 0.13 eV on average and up to 0.5, 32 changes of volume by 0.6 Å³ and up to 3.8, with transition metals' the worst, and 18 bindings with a vacancy by 0.07 eV and up to 0.2, and all three heats at saturation were 0.3 to 0.7 eV too high; no compound was checked."}, "notes": ["One atom of Si took the place of one of Nb or Ba or O in a supercell of 66 atoms that repeats every 9.4 Å, and the atoms were relaxed in the fixed cell. Each of six unlike sites was calculated.", "An element's sites are numbered in the order in which the structure lists them."], "structure": {"cell": {"a": 4.193, "c": 8.215}, "sites": [["Ba", "1a", 0, 0, 0], ["Nb", "2e", 0, 0.5, 0.5], ["Nb", "2h", 0.5, 0.5, 0.2536], ["O", "1b", 0, 0, 0.5], ["O", "1c", 0.5, 0.5, 0], ["O", "4i", 0, 0.5, 0.243]], "relaxed_in": "r²SCAN", "starting_structure": "a calculated one from the Materials Project"}, "values": {"replaces": "Nb", "site": ["Nb", "2h", 0.5, 0.5, 0.2536], "heat_of_solution_from_its_element_eV": 1.9, "chemical_potential_of_the_replaced_atom_for_that_heat_from_its_element_eV": -0.21, "heat_of_solution_at_saturation_eV": 3.52, "change_of_volume_Å3_per_solute_atom": -1.4}, "ground_state": {"method": "r²SCAN", "program": "dft", "energy_above_hull_meV_per_atom": 0, "magnetic_order": "none"}, "notes_on_the_results": {"notes": ["Its heat of solution on Nb2 is 1.90 eV, counted from Si (space group Fd-3m). That is for the growth of the host that favours the solute most, with a chemical potential, counted from the element at 0 K, of −0.21 eV for Nb, in equilibrium with solid Ba₃Nb₁₆O₂₃ from the Materials Project and solid Ba₄Nb₁₄O₂₃ from the Materials Project. The heat would be 2.46 eV on Nb1, 3.54 eV on Ba, 4.22 eV on O2, 4.62 eV on O3 and 4.63 eV on O1, in the growth that favours each. So those differences needn't be site preferences. The Si prefers the site of Nb2 to that of Ba by 1.65 eV where the host is grown poorest in Nb or Ba, and the site of Nb2 to that of Ba by 1.88 eV where it is poorest in O. At saturation the heat on Nb2 is 3.52 eV, with chemical potentials, counted from the elements at 0 K, of −1.62 eV for Si and −0.21 eV for Nb, in equilibrium with solid Ba₃Nb₁₆O₂₃ from the Materials Project, solid Nb₅Si₃ from the Materials Project and solid Ba₄Nb₁₄O₂₃ from the Materials Project. The higher the heat at saturation, the less dissolves.", "With the Si on Nb2, relaxing moves the nearest atoms: 5 O by between 0.31 Å inwards and 0.19 Å outwards. The Si ends 0.50 Å off the site, and as nearest neighbours has 5 O at 1.66 to 2.63 Å. By the cell's stress and the host's bulk modulus, each atom of Si would shrink the crystal by 1.4 Å³, or 11% of a mean atom's volume. This state has no moments, and no run started with one on the solute.", "On Nb1 the Si would change the volume by −2.3 Å³, and has 4 O at 1.77 to 2.64 Å. On Ba it would change the volume by +0.1 Å³, ends 1.10 Å off the site, and has 3 O at 1.75 to 1.93 Å. On O2 it would change the volume by +16.3 Å³, and has 2 Nb at 2.25 Å. On O3 it would change the volume by +16.1 Å³, and has 3 Nb at 2.29 to 2.45 Å.", "No site between the atoms was calculated. Each cell was relaxed again after the Si had been pushed 0.3 Å off its place, so that no symmetry could hold it. That lowered the cell's energy by 0.34 eV for the lone Si on Nb2, 0.27 eV for the lone Si on Nb1, 2.48 eV for the lone Si on Ba and 0.39 eV for the lone Si on O1, and the results above are for those forms. A lower form may still have been missed. Zero-point motion and the entropy of vibrations are left out."]}, "run_times": {"this_property": ["Choice of a supercell: 3 s on 16 vCPUs (AMD EPYC).", "r²SCAN single point, 23 runs: from 27 s (11 atoms, 960 k-points) to 4.2 min (66 atoms, 160 k-points) on 16 vCPUs (AMD EPYC), summing to 43 min.", "r²SCAN relaxation in a fixed cell, 24 runs (66 atoms, 3×3×3 k-mesh): from 29 s (5 steps) to 4.6 min (spin-polarised, 10 steps) on 16 vCPUs (AMD EPYC), summing to 31 min.", "Together these used 20 vCPU-hours.", "Its runs, timed or not, include those on the perfect crystal, but not any shared ones behind its elements' energies and its competing phases."]}}